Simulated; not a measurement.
{"film": "amorphous GeSe₂", "gas": "HF", "bond": "Ge–Se", "reaction": "Ge–Se + HF → Ge–F + H–Se", "method": "Plane-wave PAW DFT in VASP 6.6.1, at Γ, in fixed periodic cells with one molecule and no spin. The learned potential PET-MAD, with D3(BJ), proposed paths from each bond's roomiest sides, chose the bonds that DFT repeats, and chose the optimiser's steps. r²SCAN+rVV10 converged every minimum and saddle on its own forces at 400 eV, and relaxed down both sides of each saddle. Vibrations, and the energies that an outcome or a doubt quotes, are also at those settings. The other energies are single points at those structures, at 600 eV and with harder PAW datasets for most non-metals, in r²SCAN+rVV10, r²SCAN, rev-vdW-DF2 and PBE0-D3(BJ), of which the last three may prefer other structures. The top and the products were also tried as a triplet and with opposed spins, in r²SCAN+rVV10.", "cells": "The film is modelled by 6 periodic cells, with no surface, which were chosen from 10 for a low energy and a wide gap. First a learned NEP potential quenched them from the melt at a median of about 0.5 K/ps under 0.3 GPa, and the learned PET-MAD-S 1.6 annealed those. r²SCAN, in an earlier build of our DFT code, then aged each by keeping whichever of over 100 local disturbances lowered it, and r²SCAN+rVV10 relaxed it to zero stress. This record uses 3 of them, with their atoms relaxed again in VASP.", "atoms_in_a_cell": {"Ge": 34, "Se": 68}, "check_against_measurements": "These reactions missed our check against the literature, which is thin, and covers only H₂O and H₂ at Si–O, Ge–O, Si–Si and Si–N. With zero-point energies, r²SCAN+rVV10's lowest energies of reaction were 0.5 to 1.6 eV under four measured enthalpies, in silica, a sodium silicate and amorphous silicon, with one sign right. That mean error of 1.1 eV, or 530% of their size, misses both our first mark of 35% and the looser 0.3 eV that replaced it. Looking afterwards, we found each measured value between our lowest and typical ones, so these quickly made cells' most strained bonds are probably weaker than those that such measurements see. Only two of three measured orders were right, as H₂ came out harder to free from silicon than from its nitride. Two barriers met their mark of 25% on average, which says little: H₂'s release from silicon was 36% too high, and SiO₂'s typical barrier for H₂O matched a value that a model only extrapolates from the growth of cracks.", "known_errors": "In 14 such reactions of small molecules, all four functionals put the top too low against CCSD(T), by 0.16 to 0.23 eV on average (12 to 18%). So their agreement doesn't bound the error, and a rate may be 10³ to 10⁴ times too high at 25 °C, though tunnelling would raise the true one. Their energies of reaction were 0.03 to 0.05 eV off (4 to 8%). At 26 bonds in films, none of them a sulphide or selenide, our second DFT code agreed in r²SCAN+rVV10 to about 0.01 eV (1 to 2%). So did a 2×2×2 mesh, but for In₂O₃ and silicon's Si–Si, where it was 0.05 to 0.08 eV higher (3 to 13%). The search can miss the molecule's lowest pose near a bond, which leaves a barrier too low. The rest is by the learned potential. In a cell twice as wide, tops moved by 0.05 eV on average (3%) and products by 0.08 eV (13%), mostly down. The choice of random bonds leaves a typical value unsure by about 0.2 eV (11% of a top, and 27% of an energy of reaction), and a lowest value depends on these cells' few most strained bonds. In eight cases of silicon's compounds with no metal, a search with twice the effort moved no lowest or median top or energy of reaction by over 0.07 eV (7% of their mean size).", "definitions": "The molecule H–Y splits across one of the film's bonds M–X, to give M–Y and X–H. Here M is Ge, X is Se, and Y is the molecule's F. Energies over the free gas include the strain of making room in a cell of fixed volume, which a surface would spare, and which can outweigh the bonds' own energies in a dense film or for a large molecule. The molecule reacts alone, inside the film. A second molecule, a surface, a charge or a radical can lower the barrier greatly. Other reactions, as where H goes to an atom that isn't bonded to M, weren't searched, and may be easier or end lower. These products too may lie lower once they have moved further apart. The top is the path's highest saddle, and the barrier counts from the lowest minimum found before it, which is usually the intact molecule near the bond or bound to M. Its way through the film to that minimum isn't included, and may be the slower step. The potential also proposed other forms of the molecule and of the products near the path's two ends, and the ways between those and the path weren't followed. The energy of reaction is that of the products' lowest form found. Where the film relaxed lower once the gas was taken away, energies count from that. Rates are for one bond, by harmonic transition-state theory, with no tunnelling or back reaction. Only the molecule, M, X and X's own H vibrate, none more softly than 60 cm⁻¹. A prefactor goes with the barrier as given, and so holds the zero-point term. The rate at 1 bar is the rate once there times the chance that a molecule is there, in equilibrium with an ideal gas, and free energies have each gas at 1 bar. The film needn't last at these temperatures.", "search": "The cells have 393 such bonds. The potential searched 24 at random, and 24 more whose tops or products were their cell's lowest in a quicker look at the rest. At the random ones it found a saddle at 24. Those counts aren't DFT's.", "summary_eV": {"the lowest top over the free gas": {"r²SCAN+rVV10": 0.35, "r²SCAN": 0.49, "rev-vdW-DF2": 0.33, "PBE0-D3(BJ)": 0.43}, "the barrier at the bond with the lowest top": {"r²SCAN+rVV10": 0.5, "r²SCAN": 0.5, "rev-vdW-DF2": 0.41, "PBE0-D3(BJ)": 0.5}, "the lowest energy of reaction": {"r²SCAN+rVV10": -0.3, "r²SCAN": -0.19, "rev-vdW-DF2": -0.22, "PBE0-D3(BJ)": -0.1}, "a typical top over the free gas": {"r²SCAN+rVV10": 0.94, "r²SCAN": 1.09, "rev-vdW-DF2": 0.92, "PBE0-D3(BJ)": 1.17, "note": "It's over 3 bonds. A doubt at one of them: With the gas taken from the path's start, the film relaxes to a form 0.29 eV over its first, so energies over the bare film may be too high by as much, and the barrier off by as much. The path's stretches weren't all joined by saddles' own descents, so it may have a further hump."}, "a typical barrier": {"r²SCAN+rVV10": 1.32, "r²SCAN": 1.33, "rev-vdW-DF2": 1.24, "PBE0-D3(BJ)": 1.45, "note": "It's over 3 bonds. A doubt at one of them: With the gas taken from the path's start, the film relaxes to a form 0.29 eV over its first, so energies over the bare film may be too high by as much, and the barrier off by as much. The path's stretches weren't all joined by saddles' own descents, so it may have a further hump."}, "a typical energy of reaction": {"r²SCAN+rVV10": 0.27, "r²SCAN": 0.41, "rev-vdW-DF2": 0.32, "PBE0-D3(BJ)": 0.41, "note": "It's over 3 bonds. A doubt at one of them: With the gas taken from the path's start, the film relaxes to a form 0.29 eV over its first, so energies over the bare film may be too high by as much, and the barrier off by as much."}}, "methods_agree_on": {"the sign of the lowest energy of reaction": true, "the sign of a typical energy of reaction": true, "the order of the bonds' tops": true, "the order of their energies of reaction": true}, "bonds": [{"cell": 1, "atoms_M_and_X": [19, 72], "chosen_for": "a low top", "outcome": "The path has one saddle.", "over_the_free_gas_and_the_bare_film_eV": {"before the top": {"r²SCAN+rVV10": -0.15, "r²SCAN": -0.01, "rev-vdW-DF2": -0.08, "PBE0-D3(BJ)": -0.07}, "top": {"r²SCAN+rVV10": 0.35, "r²SCAN": 0.49, "rev-vdW-DF2": 0.33, "PBE0-D3(BJ)": 0.43}, "products": {"r²SCAN+rVV10": -0.26, "r²SCAN": -0.11, "rev-vdW-DF2": -0.14, "PBE0-D3(BJ)": -0.13}}, "barrier_eV": {"r²SCAN+rVV10": 0.5, "r²SCAN": 0.5, "rev-vdW-DF2": 0.41, "PBE0-D3(BJ)": 0.5}, "r²SCAN+rVV10": {"zero-point_energies_to_add_eV": {"before the top": 0.05, "top": 0.03, "products": -0.01}, "top's_imaginary_wavenumber_with_the_rest_of_the_film_held_per_cm": 9, "bare_film": {"M's_neighbours_Å": "Se 2.55, Se 2.56", "X's_neighbours_Å": "Ge 2.31, Ge 2.56", "angles_at_X_from_M_degrees": [111], "distances_Å": {"M–X": 2.56}, "Bader_charges": {"M": 0.72, "X": -0.56}, "gap_at_Γ_eV": {"r²SCAN+rVV10": 1.29, "PBE0-D3(BJ)": 2.59}}, "before the top": {"distances_Å": {"M–X": 2.62, "M–Y": 3.23, "Y–H": 0.97, "X–H": 2.09}, "Bader_charges": {"M": 0.74, "X": -0.58, "Y": -0.81, "H": 0.69}, "Y's_neighbours_Å": "H 0.97", "gap_at_Γ_eV": {"r²SCAN+rVV10": 1.29, "PBE0-D3(BJ)": 2.59}}, "top": {"distances_Å": {"M–X": 4.04, "M–Y": 2.99, "Y–H": 0.98, "X–H": 2.03}, "Bader_charges": {"M": 0.78, "X": -0.61, "Y": -0.81, "H": 0.67}, "other_bonds_changed": {"made": {"Ge(M)–Se": 1}}, "gap_at_Γ_eV": {"r²SCAN+rVV10": 1.33, "PBE0-D3(BJ)": 2.54}}, "products": {"distances_Å": {"M–X": 4.39, "M–Y": 1.82, "Y–H": 1.92, "X–H": 1.49}, "Bader_charges": {"M": 0.99, "X": -0.19, "Y": -0.77, "H": 0.04}, "Y's_neighbours_Å": "Ge 1.82", "gap_at_Γ_eV": {"r²SCAN+rVV10": 1.3, "PBE0-D3(BJ)": 2.67}}, "atoms_about_M_at_the_top_Å": "Ge(M) 0.00 0.00 0.00; Se 0.41 2.48 0.02; Se 1.55 -0.08 2.30; Se 2.14 -1.23 -1.43; F(Y) -2.35 -0.52 -1.77; H(H) -2.66 0.39 -1.53; Se(X) -3.11 2.32 -1.10; Ge -1.76 -0.45 -4.70; Ge -3.62 2.49 -3.29", "rates": {"25 °C": {"log10_prefactor_per_s": 12.6, "log10_rate_once_there_per_s": 4.2, "log10_rate_at_1_bar_per_s": -0.7, "its_range_over_the_methods": [-3.1, -0.3], "free_energy_of_reaction_eV": 0.12}, "400 °C": {"log10_prefactor_per_s": 12.5, "log10_rate_once_there_per_s": 8.8, "log10_rate_at_1_bar_per_s": 2.8, "its_range_over_the_methods": [1.7, 2.9], "free_energy_of_reaction_eV": 0.64}, "900 °C": {"log10_prefactor_per_s": 12.5, "log10_rate_once_there_per_s": 10.3, "log10_rate_at_1_bar_per_s": 4.1, "its_range_over_the_methods": [3.4, 4.2], "free_energy_of_reaction_eV": 1.29}}}}, {"cell": 1, "atoms_M_and_X": [23, 71], "chosen_for": "being typical", "outcome": "The path has one saddle. The barrier counts from another minimum of the molecule's, which lies 0.64 eV under the path's start. With the rest of the film held, the reacting atoms have no unstable vibration at the top, so their softest stands in for it, and any rate is rougher.", "over_the_free_gas_and_the_bare_film_eV": {"before the top": {"r²SCAN+rVV10": -0.3, "r²SCAN": -0.15, "rev-vdW-DF2": -0.25, "PBE0-D3(BJ)": -0.2}, "top": {"r²SCAN+rVV10": 0.96, "r²SCAN": 1.12, "rev-vdW-DF2": 0.95, "PBE0-D3(BJ)": 1.22}, "products": {"r²SCAN+rVV10": 0.37, "r²SCAN": 0.53, "rev-vdW-DF2": 0.39, "PBE0-D3(BJ)": 0.58}}, "barrier_eV": {"r²SCAN+rVV10": 1.25, "r²SCAN": 1.27, "rev-vdW-DF2": 1.2, "PBE0-D3(BJ)": 1.42}, "r²SCAN+rVV10": {"zero-point_energies_to_add_eV": {"before the top": 0.05, "top": -0.01, "products": 0.01}, "bare_film": {"M's_neighbours_Å": "Se 2.33, Se 2.37, Se 2.39, Se 2.41", "X's_neighbours_Å": "Ge 2.37, Ge 2.41", "angles_at_X_from_M_degrees": [103], "distances_Å": {"M–X": 2.41}, "Bader_charges": {"M": 0.97, "X": -0.51}, "gap_at_Γ_eV": {"r²SCAN+rVV10": 1.29, "PBE0-D3(BJ)": 2.59}}, "before the top": {"distances_Å": {"M–X": 2.41, "M–Y": 3.24, "Y–H": 0.97, "X–H": 4.16}, "Bader_charges": {"M": 0.98, "X": -0.48, "Y": -0.8, "H": 0.69}, "Y's_neighbours_Å": "H 0.97", "gap_at_Γ_eV": {"r²SCAN+rVV10": 1.31, "PBE0-D3(BJ)": 2.58}}, "top": {"distances_Å": {"M–X": 2.89, "M–Y": 1.89, "Y–H": 2.72, "X–H": 1.48}, "Bader_charges": {"M": 1.27, "X": -0.14, "Y": -0.76, "H": -0.03}, "gap_at_Γ_eV": {"r²SCAN+rVV10": 1.27, "PBE0-D3(BJ)": 2.49}}, "products": {"distances_Å": {"M–X": 3.99, "M–Y": 1.8, "Y–H": 4.11, "X–H": 1.48}, "Bader_charges": {"M": 1.31, "X": -0.09, "Y": -0.76, "H": -0.05}, "Y's_neighbours_Å": "Ge 1.80", "gap_at_Γ_eV": {"r²SCAN+rVV10": 1.23, "PBE0-D3(BJ)": 2.56}}, "atoms_about_M_at_the_top_Å": "Ge(M) 0.00 0.00 0.00; F(Y) -0.97 -1.60 0.28; Se 1.60 -0.65 1.64; Se -0.09 2.37 -0.26; Se 0.76 -0.93 -2.09; Se(X) -2.56 0.60 1.20; Ge -1.26 -2.47 -1.75; H(H) -3.41 -0.51 0.72; Se -3.10 -0.75 -1.99; Ge -2.21 -0.50 3.30; Se -4.76 -2.74 0.85", "rates": {"25 °C": {"log10_prefactor_per_s": 13.3, "log10_rate_once_there_per_s": -7.9, "log10_rate_at_1_bar_per_s": -10.3, "its_range_over_the_methods": [-14.7, -10.2], "free_energy_of_reaction_eV": 0.78}, "400 °C": {"log10_prefactor_per_s": 12.7, "log10_rate_once_there_per_s": 3.4, "log10_rate_at_1_bar_per_s": -1.6, "its_range_over_the_methods": [-3.5, -1.5], "free_energy_of_reaction_eV": 1.31}, "900 °C": {"log10_prefactor_per_s": 12.6, "log10_rate_once_there_per_s": 7.2, "log10_rate_at_1_bar_per_s": 1.6, "its_range_over_the_methods": [0.4, 1.6], "free_energy_of_reaction_eV": 1.99}}}, "doubts": ["Some of these results are doubtful; see the notes after them."], "notes_on_the_results": {"doubts": ["With the gas taken from the path's start, the film relaxes to a form 0.29 eV over its first, so energies over the bare film may be too high by as much, and the barrier off by as much.", "The path's stretches weren't all joined by saddles' own descents, so it may have a further hump."]}}, {"cell": 2, "atoms_M_and_X": [18, 50], "chosen_for": "a low top", "outcome": "The path has one saddle. M and X stay bonded in the products.", "over_the_free_gas_and_the_bare_film_eV": {"before the top": {"r²SCAN+rVV10": -0.4, "r²SCAN": -0.28, "rev-vdW-DF2": -0.36, "PBE0-D3(BJ)": -0.36}, "top": {"r²SCAN+rVV10": 0.39, "r²SCAN": 0.52, "rev-vdW-DF2": 0.44, "PBE0-D3(BJ)": 0.57}, "products": {"r²SCAN+rVV10": 0.06, "r²SCAN": 0.18, "rev-vdW-DF2": 0.17, "PBE0-D3(BJ)": 0.23}}, "barrier_eV": {"r²SCAN+rVV10": 0.79, "r²SCAN": 0.8, "rev-vdW-DF2": 0.81, "PBE0-D3(BJ)": 0.94}, "r²SCAN+rVV10": {"zero-point_energies_to_add_eV": {"before the top": 0.04, "top": -0.07, "products": -0.01}, "top's_imaginary_wavenumber_with_the_rest_of_the_film_held_per_cm": 580, "bare_film": {"M's_neighbours_Å": "Se 2.44, Se 2.48", "X's_neighbours_Å": "Ge 2.37, Ge 2.44", "angles_at_X_from_M_degrees": [94], "distances_Å": {"M–X": 2.44}, "Bader_charges": {"M": 0.7, "X": -0.53}, "gap_at_Γ_eV": {"r²SCAN+rVV10": 1.28, "PBE0-D3(BJ)": 2.39}}, "before the top": {"distances_Å": {"M–X": 2.48, "M–Y": 4.41, "Y–H": 0.96, "X–H": 2.2}, "Bader_charges": {"M": 0.71, "X": -0.57, "Y": -0.8, "H": 0.7}, "Y's_neighbours_Å": "H 0.96", "gap_at_Γ_eV": {"r²SCAN+rVV10": 1.29, "PBE0-D3(BJ)": 2.41}}, "top": {"distances_Å": {"M–X": 2.64, "M–Y": 2.01, "Y–H": 1.32, "X–H": 1.63}, "Bader_charges": {"M": 0.93, "X": -0.41, "Y": -0.73, "H": 0.34}, "gap_at_Γ_eV": {"r²SCAN+rVV10": 1.25, "PBE0-D3(BJ)": 2.36}}, "products": {"distances_Å": {"M–X": 2.9, "M–Y": 1.8, "Y–H": 2.78, "X–H": 1.48}, "Bader_charges": {"M": 1.04, "X": -0.18, "Y": -0.75, "H": -0.01}, "Y's_neighbours_Å": "Ge 1.80", "gap_at_Γ_eV": {"r²SCAN+rVV10": 1.39, "PBE0-D3(BJ)": 2.51}}, "atoms_about_M_at_the_top_Å": "Ge(M) 0.00 0.00 0.00; F(Y) 0.76 0.48 1.80; H(H) -0.30 1.26 1.92; Se -0.84 -2.22 0.72; Se(X) -1.67 1.69 1.15; Ge -0.61 3.61 0.09; Se 2.10 -1.72 3.13", "rates": {"25 °C": {"log10_prefactor_per_s": 13.9, "log10_rate_once_there_per_s": 0.5, "log10_rate_at_1_bar_per_s": 0.2, "its_range_over_the_methods": [-2.7, 0.2], "free_energy_of_reaction_eV": 0.42}, "400 °C": {"log10_prefactor_per_s": 12.8, "log10_rate_once_there_per_s": 6.9, "log10_rate_at_1_bar_per_s": 3.5, "its_range_over_the_methods": [2.1, 3.5], "free_energy_of_reaction_eV": 0.9}, "900 °C": {"log10_prefactor_per_s": 12.5, "log10_rate_once_there_per_s": 9.1, "log10_rate_at_1_bar_per_s": 4.7, "its_range_over_the_methods": [3.9, 4.7], "free_energy_of_reaction_eV": 1.5}}}}, {"cell": 2, "atoms_M_and_X": [27, 52], "chosen_for": "low products", "outcome": "The path has 2 saddles.", "over_the_free_gas_and_the_bare_film_eV": {"before the top": {"r²SCAN+rVV10": -0.39, "r²SCAN": -0.26, "rev-vdW-DF2": -0.34, "PBE0-D3(BJ)": -0.3}, "top": {"r²SCAN+rVV10": 0.79, "r²SCAN": 0.93, "rev-vdW-DF2": 0.74, "PBE0-D3(BJ)": 1.04}, "products": {"r²SCAN+rVV10": -0.3, "r²SCAN": -0.19, "rev-vdW-DF2": -0.22, "PBE0-D3(BJ)": -0.1}}, "barrier_eV": {"r²SCAN+rVV10": 1.17, "r²SCAN": 1.19, "rev-vdW-DF2": 1.08, "PBE0-D3(BJ)": 1.35}, "r²SCAN+rVV10": {"zero-point_energies_to_add_eV": {"before the top": 0.04, "top": -0.07, "products": 0.0}, "top's_imaginary_wavenumber_with_the_rest_of_the_film_held_per_cm": 884, "each_step's_start,_saddle_and_end_over_the_path's_start,_at_the_search's_settings,_eV": [[0.0, 1.1, 0.43], [0.43, 0.51, 0.04]], "bare_film": {"M's_neighbours_Å": "Se 2.37, Se 2.38, Se 2.39, Se 2.40", "X's_neighbours_Å": "Ge 2.40, Ge 2.40", "angles_at_X_from_M_degrees": [79], "distances_Å": {"M–X": 2.4}, "Bader_charges": {"M": 0.99, "X": -0.5}, "gap_at_Γ_eV": {"r²SCAN+rVV10": 1.28, "PBE0-D3(BJ)": 2.39}}, "before the top": {"distances_Å": {"M–X": 2.42, "M–Y": 3.5, "Y–H": 0.95, "X–H": 2.35}, "Bader_charges": {"M": 0.99, "X": -0.54, "Y": -0.8, "H": 0.73}, "Y's_neighbours_Å": "H 0.95", "gap_at_Γ_eV": {"r²SCAN+rVV10": 1.27, "PBE0-D3(BJ)": 2.39}}, "top": {"distances_Å": {"M–X": 2.52, "M–Y": 2.13, "Y–H": 1.43, "X–H": 1.6}, "Bader_charges": {"M": 1.19, "X": -0.36, "Y": -0.75, "H": 0.29}, "gap_at_Γ_eV": {"r²SCAN+rVV10": 1.12, "PBE0-D3(BJ)": 2.25}}, "products": {"distances_Å": {"M–X": 3.95, "M–Y": 1.77, "Y–H": 4.31, "X–H": 1.48}, "Bader_charges": {"M": 1.37, "X": -0.1, "Y": -0.74, "H": -0.07}, "Y's_neighbours_Å": "Ge 1.77", "gap_at_Γ_eV": {"r²SCAN+rVV10": 1.29, "PBE0-D3(BJ)": 2.39}}, "atoms_about_M_at_the_top_Å": "Ge(M) 0.00 0.00 0.00; F(Y) -1.55 0.92 -1.14; Se 0.21 -1.92 -1.34; Se 1.29 1.89 -0.63; H(H) -2.09 1.13 0.18; Se 1.34 -0.50 2.05; Se(X) -2.09 0.11 1.41; Ge -0.40 0.63 3.14; Ge -1.22 -1.14 -3.06", "rates": {"25 °C": {"log10_prefactor_per_s": 13.8, "log10_rate_once_there_per_s": -6.0, "log10_rate_at_1_bar_per_s": -6.4, "its_range_over_the_methods": [-10.6, -5.5], "free_energy_of_reaction_eV": 0.08}, "400 °C": {"log10_prefactor_per_s": 12.7, "log10_rate_once_there_per_s": 3.9, "log10_rate_at_1_bar_per_s": 0.5, "its_range_over_the_methods": [-1.4, 0.8], "free_energy_of_reaction_eV": 0.59}, "900 °C": {"log10_prefactor_per_s": 12.4, "log10_rate_once_there_per_s": 7.3, "log10_rate_at_1_bar_per_s": 3.0, "its_range_over_the_methods": [1.9, 3.2], "free_energy_of_reaction_eV": 1.23}}}}, {"cell": 2, "atoms_M_and_X": [34, 51], "chosen_for": "being typical", "outcome": "The path has one saddle. The products' lowest form is 0.10 eV under the path's own end.", "over_the_free_gas_and_the_bare_film_eV": {"before the top": {"r²SCAN+rVV10": -0.37, "r²SCAN": -0.24, "rev-vdW-DF2": -0.33, "PBE0-D3(BJ)": -0.29}, "top": {"r²SCAN+rVV10": 0.92, "r²SCAN": 1.06, "rev-vdW-DF2": 0.89, "PBE0-D3(BJ)": 1.1}, "products": {"r²SCAN+rVV10": 0.3, "r²SCAN": 0.43, "rev-vdW-DF2": 0.35, "PBE0-D3(BJ)": 0.4}}, "barrier_eV": {"r²SCAN+rVV10": 1.29, "r²SCAN": 1.3, "rev-vdW-DF2": 1.22, "PBE0-D3(BJ)": 1.39}, "r²SCAN+rVV10": {"zero-point_energies_to_add_eV": {"before the top": 0.04, "top": -0.06, "products": 0.01}, "top's_imaginary_wavenumber_with_the_rest_of_the_film_held_per_cm": 449, "bare_film": {"M's_neighbours_Å": "Se 2.37, Se 2.38, Se 2.38, Se 2.39", "X's_neighbours_Å": "Ge 2.37, Ge 2.38", "angles_at_X_from_M_degrees": [80], "distances_Å": {"M–X": 2.38}, "Bader_charges": {"M": 1.0, "X": -0.5}, "gap_at_Γ_eV": {"r²SCAN+rVV10": 1.28, "PBE0-D3(BJ)": 2.39}}, "before the top": {"distances_Å": {"M–X": 2.4, "M–Y": 4.04, "Y–H": 0.95, "X–H": 2.24}, "Bader_charges": {"M": 0.99, "X": -0.53, "Y": -0.8, "H": 0.7}, "Y's_neighbours_Å": "H 0.95", "gap_at_Γ_eV": {"r²SCAN+rVV10": 1.28, "PBE0-D3(BJ)": 2.38}}, "top": {"distances_Å": {"M–X": 2.89, "M–Y": 2.02, "Y–H": 1.17, "X–H": 1.72}, "Bader_charges": {"M": 1.21, "X": -0.54, "Y": -0.72, "H": 0.47}, "gap_at_Γ_eV": {"r²SCAN+rVV10": 1.22, "PBE0-D3(BJ)": 2.34}}, "products": {"distances_Å": {"M–X": 3.32, "M–Y": 1.77, "Y–H": 4.2, "X–H": 1.48}, "Bader_charges": {"M": 1.38, "X": -0.12, "Y": -0.72, "H": -0.04}, "Y's_neighbours_Å": "Ge 1.77", "gap_at_Γ_eV": {"r²SCAN+rVV10": 1.29, "PBE0-D3(BJ)": 2.41}}, "atoms_about_M_at_the_top_Å": "Ge(M) 0.00 0.00 0.00; F(Y) 1.12 1.57 0.61; H(H) 0.92 2.09 -0.42; Se -2.19 0.80 0.36; Se 0.55 -1.56 -1.69; Se 0.88 -1.18 1.86; Se(X) 0.36 2.02 -2.04; Ge -1.90 2.28 -1.50", "rates": {"25 °C": {"log10_prefactor_per_s": 14.0, "log10_rate_once_there_per_s": -7.9, "log10_rate_at_1_bar_per_s": -8.5, "its_range_over_the_methods": [-11.5, -8.0], "free_energy_of_reaction_eV": 0.7}, "400 °C": {"log10_prefactor_per_s": 12.9, "log10_rate_once_there_per_s": 3.2, "log10_rate_at_1_bar_per_s": -0.5, "its_range_over_the_methods": [-1.8, -0.2], "free_energy_of_reaction_eV": 1.22}, "900 °C": {"log10_prefactor_per_s": 12.6, "log10_rate_once_there_per_s": 7.0, "log10_rate_at_1_bar_per_s": 2.4, "its_range_over_the_methods": [1.6, 2.5], "free_energy_of_reaction_eV": 1.89}}}}, {"cell": 2, "atoms_M_and_X": [34, 95], "chosen_for": "being typical", "no_result": "r²SCAN+rVV10 gave no result here. The search hadn't ended after 89 DFT calculations."}, {"cell": 3, "atoms_M_and_X": [30, 85], "chosen_for": "being typical", "outcome": "The path has 2 saddles. The barrier counts from another minimum of the molecule's, which lies 0.12 eV under the path's start. The products' lowest form is 0.06 eV under the path's own end.", "over_the_free_gas_and_the_bare_film_eV": {"before the top": {"r²SCAN+rVV10": -0.45, "r²SCAN": -0.32, "rev-vdW-DF2": -0.39, "PBE0-D3(BJ)": -0.35}, "top": {"r²SCAN+rVV10": 0.96, "r²SCAN": 1.09, "rev-vdW-DF2": 0.9, "PBE0-D3(BJ)": 1.19}, "products": {"r²SCAN+rVV10": 0.15, "r²SCAN": 0.27, "rev-vdW-DF2": 0.22, "PBE0-D3(BJ)": 0.25}}, "barrier_eV": {"r²SCAN+rVV10": 1.4, "r²SCAN": 1.41, "rev-vdW-DF2": 1.29, "PBE0-D3(BJ)": 1.53}, "r²SCAN+rVV10": {"zero-point_energies_to_add_eV": {"before the top": 0.05, "top": -0.06, "products": 0.01}, "top's_imaginary_wavenumber_with_the_rest_of_the_film_held_per_cm": 700, "each_step's_start,_saddle_and_end_over_the_path's_start,_at_the_search's_settings,_eV": [[0.0, 1.23, 0.83], [0.83, 0.85, 0.51]], "bare_film": {"M's_neighbours_Å": "Se 2.37, Se 2.38, Se 2.39, Se 2.39", "X's_neighbours_Å": "Ge 2.37, Ge 2.39", "angles_at_X_from_M_degrees": [98], "distances_Å": {"M–X": 2.37}, "Bader_charges": {"M": 0.99, "X": -0.49}, "gap_at_Γ_eV": {"r²SCAN+rVV10": 1.04, "PBE0-D3(BJ)": 2.25}}, "before the top": {"distances_Å": {"M–X": 2.38, "M–Y": 4.62, "Y–H": 0.96, "X–H": 3.97}, "Bader_charges": {"M": 0.99, "X": -0.5, "Y": -0.79, "H": 0.7}, "Y's_neighbours_Å": "H 0.96", "gap_at_Γ_eV": {"r²SCAN+rVV10": 1.0, "PBE0-D3(BJ)": 2.2}}, "top": {"distances_Å": {"M–X": 2.57, "M–Y": 1.99, "Y–H": 1.43, "X–H": 1.58}, "Bader_charges": {"M": 1.24, "X": -0.34, "Y": -0.72, "H": 0.28}, "gap_at_Γ_eV": {"r²SCAN+rVV10": 1.03, "PBE0-D3(BJ)": 2.24}}, "products": {"distances_Å": {"M–X": 3.92, "M–Y": 1.77, "Y–H": 4.27, "X–H": 1.47}, "Bader_charges": {"M": 1.36, "X": -0.11, "Y": -0.73, "H": -0.04}, "Y's_neighbours_Å": "Ge 1.77", "gap_at_Γ_eV": {"r²SCAN+rVV10": 1.05, "PBE0-D3(BJ)": 2.26}}, "atoms_about_M_at_the_top_Å": "Ge(M) 0.00 0.00 0.00; F(Y) -1.37 -0.20 -1.43; Se -0.91 2.18 0.23; Se 1.70 -0.26 -1.67; H(H) -1.85 -1.37 -0.77; Se 1.11 -0.31 2.25; Se(X) -1.52 -1.97 0.66; Ge -0.07 -3.77 -0.13; Se -0.62 -3.43 -2.41", "rates": {"25 °C": {"log10_prefactor_per_s": 13.9, "log10_rate_once_there_per_s": -9.8, "log10_rate_at_1_bar_per_s": -9.9, "its_range_over_the_methods": [-13.2, -8.5], "free_energy_of_reaction_eV": 0.54}, "400 °C": {"log10_prefactor_per_s": 13.0, "log10_rate_once_there_per_s": 2.5, "log10_rate_at_1_bar_per_s": -0.9, "its_range_over_the_methods": [-2.6, -0.5], "free_energy_of_reaction_eV": 1.05}, "900 °C": {"log10_prefactor_per_s": 12.7, "log10_rate_once_there_per_s": 6.6, "log10_rate_at_1_bar_per_s": 2.1, "its_range_over_the_methods": [1.1, 2.4], "free_energy_of_reaction_eV": 1.7}}}}], "run_times": ["r²SCAN+rVV10 relaxation of the film alone, in VASP, 3 runs (102 atoms): 829 to 2,407 s each on 16 vCPUs (Intel Xeon).", "a search for the reaction's paths with the learned potential PET-MAD and D3(BJ), 3 runs (104 atoms): 2,203 to 2,885 s each on 8 vCPUs (Intel Xeon).", "r²SCAN+rVV10 search for the saddle and its two sides, in VASP, with the learned potential PET-MAD choosing the steps, 7 runs (104 atoms): 7,353 to 29,584 s each on 16 vCPUs (AMD EPYC).", "r²SCAN+rVV10 relaxation of the products, in VASP, with the learned potential PET-MAD choosing the steps, 7 runs (104 atoms): 671 to 1,542 s each on 16 vCPUs (AMD EPYC, Intel Xeon).", "single points in r²SCAN+rVV10, then rev-vdW-DF2, then r²SCAN, then PBE0-D3(BJ), in VASP, 22 runs (2 to 104 atoms): 238 to 9,923 s each on 16 vCPUs (AMD EPYC, Intel Xeon).", "r²SCAN+rVV10 vibrations of the reacting atoms, by finite differences, in VASP, 24 runs (102 to 104 atoms): 1,863 to 8,332 s each on 16 vCPUs (AMD EPYC, Intel Xeon).", "r²SCAN+rVV10 single points with no spin, opposed spins and as a triplet, in VASP, 12 runs (104 atoms): 1,238 to 2,845 s each on 16 vCPUs (AMD EPYC, Intel Xeon).", "r²SCAN+rVV10 relaxation of the film once the gas is taken out, in VASP, with the learned potential PET-MAD choosing the steps, 6 runs (102 atoms): 494 to 3,502 s each on 16 vCPUs (AMD EPYC, Intel Xeon).", "r²SCAN+rVV10 relaxation and vibrations of the free gas, in VASP (2 atoms): 341 s on 16 vCPUs (Intel Xeon)."]}